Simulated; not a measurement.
{"formula": "CdC10N2H8Br2", "space_group": "Cmmm", "property": "phonon spectrum", "method": {"name": "harmonic phonons by finite displacements in r²SCAN+rVV10", "program": "Our DFT code for the forces and phonopy 4.13 for the interpolation, with our own scripts for the force constants and sums", "known_error": "In our tests of r²SCAN, 11 of 136 crystals with a measured structure had an imaginary mode, and in 7 crystals whose lowest mode was at 20i to 73i cm⁻¹, VASP's lay within 9 cm⁻¹ of it."}, "notes": ["The force constants are from frozen waves at 6 distinct wavevectors, on a superlattice that is at least 7 Å across.", "The LO–TO splitting is from Born charges and ε∞ found by perturbation theory in our DFT code with r²SCAN.", "The optical frequencies at Γ are without the shift of the longitudinal modes.", "The zone's boundary is listed only where a wave doubles the cell.", "The dispersion's lines are in the reciprocal axes of the conventional cell, and run from Γ up to the wave that doubles the primitive cell. A point with * is interpolated, which is least sure for the lowest branches, and can make a real mode imaginary. At ζ = 0 the longitudinal modes have their shift for that direction. On a superlattice under 10 Å across, a low mode with * can be off by half or more, as one was in our test of HfVGe.", "A negative frequency is an imaginary one.", "Wavevectors q are in the reciprocal axes of the conventional cell.", "The remaining notes are on the crystal's structure and ground state.", "The gap in r²SCAN+rVV10 is typically 20 to 30% too narrow, by our tests."], "caution": "Some of these results are doubtful; see the notes after them.", "structure": {"cell": {"a": 11.742, "b": 12.521, "c": 3.831}, "sites": [["N", "4g", 0.1985, 0, 0], ["H", "8p", 0.084, 0.3275, 0], ["H", "8p", 0.2064, 0.1639, 0], ["Cd", "2a", 0, 0, 0], ["C", "4g", 0.4371, 0, 0], ["C", "8p", 0.1252, 0.4048, 0], ["C", "8p", 0.2429, 0.4085, 0], ["Br", "4j", 0, 0.1617, 0.5]], "relaxed_in": "r²SCAN+rVV10", "starting_structure": "a measured one from the Crystallography Open Database"}, "values": {"has_imaginary_modes": true, "most_imaginary_frequency_cm-1": -87, "most_imaginary_at": "q = (1, 0, 0)", "highest_frequency_cm-1": 3205, "optical_frequencies_at_gamma_cm-1": [-63, -52, 59, 64, 75, 84, 89, 94, 111, 126, 144, 146, 153, 183, 238, 250, 368, 374, 382, 437, 456, 558, 641, 668, 692, 739, 745, 786, 804, 842, 855, 855, 963, 967, 977, 983, 1028, 1035, 1060, 1098, 1120, 1127, 1158, 1239, 1284, 1304, 1308, 1317, 1372, 1375, 1442, 1467, 1518, 1556, 1569, 1600, 1640, 1643, 3173, 3174, 3174, 3176, 3191, 3191, 3204, 3204], "highest_longitudinal_frequency_at_gamma_cm-1": 3205, "frequencies_at_zone_boundary_cm-1": {"q = (1, 0, 0)": [-87, 11, 28, 28, 49, 53, 66, 82, 88, 88, 90, 107, 128, 130, 148, 156, 185, 248, 250, 369, 371, 382, 433, 452, 566, 641, 671, 686, 738, 744, 786, 795, 834, 860, 864, 962, 969, 977, 982, 1028, 1041, 1059, 1095, 1120, 1129, 1160, 1262, 1269, 1305, 1306, 1316, 1365, 1377, 1454, 1454, 1525, 1551, 1572, 1599, 1642, 1646, 3173, 3174, 3174, 3176, 3190, 3191, 3204, 3204], "q = (1/2, 1/2, 0)": [-77, -36, 20, 39, 49, 53, 71, 79, 86, 90, 107, 118, 130, 142, 142, 148, 166, 237, 250, 368, 381, 382, 436, 454, 562, 641, 671, 689, 738, 745, 786, 799, 838, 855, 862, 962, 969, 977, 983, 1028, 1038, 1060, 1097, 1118, 1133, 1158, 1253, 1273, 1305, 1307, 1317, 1371, 1374, 1448, 1462, 1522, 1554, 1570, 1601, 1642, 1644, 3173, 3174, 3174, 3175, 3191, 3191, 3204, 3204], "q = (1, 0, 1/2)": [-58, 40, 54, 55, 58, 66, 87, 89, 99, 100, 115, 123, 137, 146, 149, 159, 180, 243, 259, 371, 372, 387, 433, 456, 574, 641, 670, 685, 742, 748, 782, 804, 840, 865, 881, 964, 978, 980, 986, 1026, 1036, 1056, 1095, 1118, 1129, 1156, 1258, 1264, 1300, 1304, 1309, 1365, 1374, 1452, 1453, 1523, 1550, 1570, 1598, 1639, 1643, 3172, 3173, 3174, 3175, 3190, 3191, 3203, 3203], "q = (1/2, 1/2, 1/2)": [-32, 36, 44, 60, 63, 77, 86, 91, 102, 105, 110, 123, 132, 148, 151, 154, 158, 237, 261, 373, 378, 387, 435, 461, 570, 638, 669, 687, 742, 747, 783, 809, 847, 859, 875, 966, 972, 982, 987, 1025, 1036, 1057, 1095, 1116, 1130, 1156, 1248, 1271, 1299, 1305, 1309, 1370, 1372, 1446, 1460, 1520, 1553, 1569, 1598, 1640, 1640, 3172, 3173, 3173, 3175, 3190, 3190, 3203, 3203], "q = (0, 0, 1/2)": [-24, 41, 41, 51, 56, 69, 78, 79, 86, 100, 108, 139, 140, 146, 146, 166, 178, 232, 260, 371, 372, 390, 437, 468, 563, 640, 668, 688, 742, 748, 783, 819, 850, 858, 863, 965, 971, 980, 991, 1026, 1035, 1058, 1097, 1118, 1126, 1156, 1238, 1280, 1299, 1307, 1309, 1370, 1375, 1439, 1466, 1516, 1555, 1567, 1598, 1638, 1642, 3172, 3173, 3174, 3175, 3190, 3190, 3203, 3203]}, "dispersion_cm-1": {"(ζ, 0, 0)": {"ζ = 0": [-63, -52, 0, 0, 0, 59, 64, 75, 84, 94, 99, 111, 126, 144, 146, 153, 189, 238, 250, 368, 374, 382, 437, 456, 558, 645, 668, 692, 739, 745, 786, 804, 842, 855, 855, 963, 967, 977, 983, 1029, 1035, 1061, 1100, 1120, 1127, 1158, 1240, 1284, 1304, 1308, 1317, 1372, 1375, 1442, 1467, 1519, 1556, 1569, 1600, 1643, 1645, 3173, 3174, 3174, 3176, 3191, 3191, 3204, 3204], "ζ = 1/2*": [-80, -26, 12, 31, 52, 56, 72, 78, 86, 92, 106, 118, 134, 139, 142, 148, 161, 237, 249, 368, 382, 382, 436, 454, 562, 641, 670, 688, 738, 745, 787, 799, 837, 858, 860, 962, 969, 977, 983, 1028, 1038, 1060, 1097, 1120, 1130, 1157, 1250, 1277, 1305, 1307, 1317, 1369, 1377, 1445, 1463, 1521, 1555, 1570, 1601, 1642, 1645, 3173, 3174, 3174, 3175, 3191, 3191, 3204, 3204], "ζ = 1": [-87, 11, 28, 28, 49, 53, 66, 82, 88, 88, 90, 107, 128, 130, 148, 156, 185, 248, 250, 369, 371, 382, 433, 452, 566, 641, 671, 686, 738, 744, 786, 795, 834, 860, 864, 962, 969, 977, 982, 1028, 1041, 1059, 1095, 1120, 1129, 1160, 1262, 1269, 1305, 1306, 1316, 1365, 1377, 1454, 1454, 1525, 1551, 1572, 1599, 1642, 1646, 3173, 3174, 3174, 3176, 3190, 3191, 3204, 3204]}, "(0, ζ, 0)": {"ζ = 0": [-63, -52, 0, 0, 0, 59, 64, 75, 84, 89, 95, 111, 126, 144, 146, 166, 183, 239, 250, 368, 374, 382, 437, 456, 558, 641, 668, 693, 739, 745, 786, 804, 842, 855, 855, 963, 967, 977, 983, 1028, 1035, 1060, 1098, 1120, 1127, 1158, 1239, 1284, 1304, 1308, 1317, 1372, 1375, 1445, 1467, 1518, 1556, 1570, 1600, 1640, 1643, 3173, 3174, 3174, 3176, 3191, 3191, 3204, 3205], "ζ = 1/2*": [-77, -38, 13, 23, 39, 53, 65, 79, 86, 89, 91, 109, 129, 137, 147, 163, 184, 244, 250, 368, 372, 382, 435, 454, 562, 641, 670, 690, 739, 745, 786, 799, 837, 858, 860, 963, 968, 977, 982, 1028, 1038, 1060, 1096, 1119, 1129, 1160, 1250, 1276, 1304, 1307, 1316, 1370, 1374, 1450, 1461, 1521, 1554, 1571, 1599, 1642, 1643, 3173, 3174, 3174, 3176, 3191, 3191, 3204, 3205], "ζ = 1": [-87, 11, 28, 28, 49, 53, 66, 82, 88, 88, 90, 107, 128, 130, 148, 156, 185, 248, 250, 369, 371, 382, 433, 452, 566, 641, 671, 686, 738, 744, 786, 795, 834, 860, 864, 962, 969, 977, 982, 1028, 1041, 1059, 1095, 1120, 1129, 1160, 1262, 1269, 1305, 1306, 1316, 1365, 1377, 1454, 1454, 1525, 1551, 1572, 1599, 1642, 1646, 3173, 3174, 3174, 3176, 3190, 3191, 3204, 3204]}, "(0, 0, ζ)": {"ζ = 0": [-63, -52, 0, 0, 0, 60, 64, 75, 84, 89, 94, 126, 143, 144, 146, 153, 183, 238, 250, 368, 374, 382, 437, 463, 558, 641, 668, 692, 739, 746, 786, 814, 842, 855, 855, 963, 967, 977, 983, 1028, 1035, 1060, 1098, 1120, 1127, 1158, 1239, 1284, 1304, 1308, 1317, 1372, 1375, 1442, 1467, 1518, 1556, 1569, 1600, 1640, 1643, 3173, 3174, 3174, 3176, 3191, 3191, 3204, 3204], "ζ = 1/4*": [-44, -26, 20, 30, 60, 68, 70, 74, 86, 99, 111, 122, 141, 142, 149, 158, 180, 235, 255, 370, 372, 386, 437, 465, 561, 641, 668, 690, 741, 747, 784, 817, 846, 856, 859, 964, 969, 979, 987, 1027, 1035, 1059, 1098, 1119, 1127, 1157, 1238, 1282, 1302, 1307, 1313, 1371, 1375, 1440, 1467, 1517, 1556, 1568, 1599, 1639, 1642, 3173, 3174, 3174, 3175, 3190, 3191, 3203, 3204], "ζ = 1/2": [-24, 41, 41, 51, 56, 69, 78, 79, 86, 100, 108, 139, 140, 146, 146, 166, 178, 232, 260, 371, 372, 390, 437, 468, 563, 640, 668, 688, 742, 748, 783, 819, 850, 858, 863, 965, 971, 980, 991, 1026, 1035, 1058, 1097, 1118, 1126, 1156, 1238, 1280, 1299, 1307, 1309, 1370, 1375, 1439, 1466, 1516, 1555, 1567, 1598, 1638, 1642, 3172, 3173, 3174, 3175, 3190, 3190, 3203, 3203]}}, "density_of_states": {"bin_width_cm-1": 200, "percent_of_modes": [23, 7, 4, 9, 11, 10, 10, 8, 3, 0, 0, 0, 0, 0, 0, 9, 3], "percent_imaginary": 1.9}, "mean_frequency_cm-1": null, "zero_point_energy_meV_per_atom": null, "vibrational_entropy_J_per_K_mol_atoms": null, "isochoric_heat_capacity_J_per_K_mol_atoms": null}, "ground_state": {"method": "r²SCAN+rVV10", "program": "our DFT code", "energy_above_hull_meV_per_atom": 193, "magnetic_order": "none"}, "notes_on_the_results": {"notes": ["There are imaginary modes at 6 of the 6 wavevectors that were calculated. The lowest calculated mode is 87i cm⁻¹ at the zone-boundary point q = (1, 0, 0). It has 75% of its kinetic energy on C and 25% on H, and moves the atoms mostly along c. H moves furthest. So the crystal would distort at 0 K, unless zero-point motion prevents it. Heat can make such a structure stable, which harmonic phonons can't show.", "The sums over the modes don't count as values, since they need every mode to be real. With every imaginary mode, which is 1.9% of all, taken as a real one of the same size, the sums over the zone give a mean frequency of 1028 cm⁻¹, a zero-point energy of 191.3 meV per atom, and at 298 K an entropy of 14.1 and a heat capacity of 10.4 J/(K·mol of atoms). The lowest gap in the spectrum runs from 189 to 232 cm⁻¹."]}, "run_times": {"this_property": ["Our DFT code, r²SCAN+rVV10 single point, 108 runs: from 7 s (23 atoms, 96 k-points) to 27 s (46 atoms, 48 k-points) on 16 vCPUs (AMD EPYC), summing to 31 min.", "Our DFT code, r²SCAN DFPT permittivity and Born charges with their ground state (23 atoms, 64 k-points, further k-points of its own for the field's response): 17 s on 16 vCPUs (AMD EPYC).", "phonopy, phonon spectrum and thermal properties from given force constants (23 atoms): 7 s on 4 vCPUs (AMD EPYC).", "phonopy, phonon density of states from given force constants (23 atoms): 3 s on 4 vCPUs (AMD EPYC).", "phonopy, phonon dispersion from given force constants (23 atoms): 2 s on 4 vCPUs (AMD EPYC).", "Together these used 8.3 vCPU-hours."]}}